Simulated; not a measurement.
{"formula": "C7H11CuI2N2", "space_group": "C2/m", "property": "band gap under pressure", "method": {"name": "r²SCAN+rVV10, from cells of slightly less and more volume with the shape and atoms relaxed, at 0 K", "program": "dft", "known_error": "In our tests of r²SCAN on nine mostly stiff crystals without moments, the gap's dE/d ln V was on average 1.0 eV from the measured one and its dE/dP 7 meV per GPa, though a soft crystal's error per GPa can be many times that."}, "notes": ["Its molecules, chains or layers are only weakly bound to one another, so the modulus, and any slope per GPa, is rough.", "The slopes leave out spin–orbit coupling, which can change them.", "The remaining notes are on the crystal's structure and ground state.", "r²SCAN binds monovalent Cu in halides too weakly against divalent Cu and the metal, by 0.3 to 0.5 eV for each Cu atom in our tests against measurement. So it makes the real CuCl, CuBr and CuI unstable, and halides with less Cu too stable.", "r²SCAN+rVV10 puts Cu's and Ag's filled d levels too high, so such a compound's gap is typically 0.6 to 1.1 eV too narrow, and can close."], "caution": "Some of these results are doubtful; see the notes after them.", "structure": {"cell": {"a": 19.377, "b": 6.445, "c": 8.738, "beta": 101.06}, "sites": [["N", "4i", 0.1794, 0, 0.8301], ["N", "4i", 0.26, 0, 0.0634], ["H", "4i", 0.0516, 0, 0.692], ["H", "4i", 0.1407, 0, 0.8952], ["H", "4i", 0.1978, 0, 0.4594], ["H", "4i", 0.2197, 0, 0.1225], ["H", "4i", 0.3108, 0, 0.1212], ["H", "4i", 0.355, 0, 0.8816], ["H", "4i", 0.3928, 0, 0.6369], ["H", "8j", 0.0707, 0.1363, 0.5286], ["H", "8j", 0.1653, 0.3643, 0.5116], ["Cu", "4g", 0, 0.2951, 0], ["C", "4i", 0.084, 0, 0.6028], ["C", "4i", 0.1605, 0, 0.6718], ["C", "4i", 0.2127, 0, 0.5855], ["C", "4i", 0.2473, 0, 0.9077], ["C", "4i", 0.2841, 0, 0.6597], ["C", "4i", 0.3008, 0, 0.8203], ["C", "4i", 0.3403, 0, 0.5647], ["I", "4i", 0.0869, 0, 0.1518], ["I", "4i", 0.4488, 0, 0.2099]], "relaxed_in": "r²SCAN+rVV10", "starting_structure": "a measured one from the Crystallography Open Database"}, "values": {"gap_slope_with_pressure_meV_per_GPa": -4.1, "gap_slope_with_log_volume_eV": 0.05, "least_direct_gap_slope_with_log_volume_eV": 0.05, "hydrostatic_bulk_modulus_GPa": 12.6}, "ground_state": {"method": "r²SCAN+rVV10", "program": "dft", "energy_above_hull_meV_per_atom": 127, "band_gap_eV": 1.56, "band_gap_with_spin_orbit_eV": 1.51, "magnetic_order": "none"}, "notes_on_the_results": {"notes": ["With 2% less and more volume (steps of 0.02 in ln V), and the shape and atoms relaxed, the pressure changes by +0.27 and −0.23 GPa, which is a bulk modulus of 12.6 GPa. Each 1% of volume changes a by 0.08%, b by 0.29% and c by 0.58%, and the angles too.", "The r²SCAN+rVV10 gap changes by −3 meV when squeezed and by 0 meV when stretched, so dE/d ln V is 0.05 eV and dE/dP is −4.1 meV per GPa. The two sides differ, so that slope is rough.", "The gap stays direct, so the least direct gap has nearly the same slope.", "Its elastic constants didn't settle whether the structure is mechanically stable, and these results are for it with its symmetry kept.", "A slope of under 1 eV in the volume is within the method's error, so even its sign is unsure.", "The remaining notes are on the crystal's structure and ground state.", "Its volume ends 8% smaller than in the measured structure from which it began. The calculation leaves out thermal and zero-point expansion."]}, "run_times": {"this_property": ["r²SCAN+rVV10 relaxation in a fixed cell, 9 runs (46 atoms, 80 k-points): from 17 s (1 step) to 59 s (7 steps) on 16 vCPUs (AMD EPYC), summing to 5.6 min.", "r²SCAN+rVV10 single point with band energies, 3 runs (46 atoms, 25 k-points, bands at 30 k-points): 15 to 16 s each on 16 vCPUs (AMD EPYC), summing to 46 s.", "Together these used 1.7 vCPU-hours."]}}